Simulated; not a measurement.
{"formula": "YSc2Fe9", "space_group": "R-3m", "property": "relaxed structure and formation energy", "method": {"name": "r²SCAN", "program": "dft", "known_error": "On magnetic metals in our tests, it missed measured formation enthalpies by 0.08 eV per atom and volumes by 2% on average. Its competing phases and elements may have used any of our builds. Put on one zero, their energies agreed within 0.13 meV per atom in nine of ten, but about one magnetic run in fifty ended in another state."}, "notes": ["A learned potential took the relaxation's first steps, and DFT finished it. No distortion of lower symmetry was looked for, except any that an order of spins or orbitals brings, so the crystal may be unstable against one.", "The hull is built from a list of measured and predicted phases of these elements, in the same method. Most of those were relaxed by a learned potential and then loosely by DFT, which in a few left the potential's cell as it was.", "In our tests the cohesive energies of 22 transition metals missed by 0.4 eV per atom on average, and a compound carries its elements' errors in proportion.", "The states at the Fermi level are averaged over about 0.1 eV.", "A label such as Fe1 counts that element's sites, in the structure's order.", "Our list of phases has no other structure of this formula, so none was compared.", "r²SCAN puts the magnetic metals Cr, Fe and Co too low in energy beside many of their compounds, so one that has been made can seem unstable, most of all where that element is among its competing phases. In our tests, the formation energies of CoSb, Co₂P, Zr₂Co, HfCo₂, FeGe, FeSi and Cr₃Si lay about 0.1 to 0.2 eV per atom above measured ones, but those of Pt's alloys with Cr or Fe (CrPt₃, FePt, FePt₃ and Fe₃Pt) lay about as far below.", "r²SCAN can give a metal moments that are too large, or that the real one lacks, and can choose the wrong order."], "values": {"formation_energy_eV_per_atom": -0.079, "energy_above_hull_meV_per_atom": 11, "cohesive_energy_eV_per_atom": 4.59, "band_gap_eV": 0.0, "states_at_fermi_level_per_eV_per_atom": 0.61, "unenhanced_sommerfeld_coefficient_mJ_per_K2_per_mol_of_atoms": 1.44, "density_g_per_cm3": 6.42, "volume_Å3_per_atom": 14.7, "magnetic_order": "ferrimagnetic", "kind_of_order_is_decided_in_this_method": true, "net_moment_μB_per_formula_unit": 18.91, "dimensions_of_bonding": 3, "is_polar": false, "nearest_neighbours_Å": {"Fe–Fe": 2.46, "Sc–Fe": 2.91, "Y–Fe": 2.92}, "neighbours": {"Y": "18 Fe (6 at 2.92 and 12 at 3.22 Å) and 2 Sc at 3.45 Å", "Sc": "12 Fe (6 at 2.91, 3 at 2.93 and 3 at 2.97 Å), 3 Sc at 3.11 Å and 1 Y at 3.45 Å", "Fe1": "6 Fe at 2.47 Å and 6 Sc at 2.97 Å [icosahedron]", "Fe2": "9 Fe (3 at 2.46, 3 at 2.48 and 3 at 2.92 Å) and 3 Y at 2.92 Å", "Fe3": "7 Fe at 2.46 to 2.53 Å, 3 Sc (2 at 2.91 and 1 at 2.93 Å) and 2 Y at 3.22 Å [icosahedron]"}, "lowest_mixture_of_other_formulas": [{"formula": "Y6Fe23", "space_group": "Fm-3m", "share_of_atoms": 0.403, "formation_energy_eV_per_atom": -0.017, "structure_is_from": "the Materials Project"}, {"formula": "ScFe2", "space_group": "Fd-3m", "share_of_atoms": 0.341, "formation_energy_eV_per_atom": -0.164, "structure_is_from": "the Materials Project"}, {"formula": "Sc6Fe23", "space_group": "Fm-3m", "share_of_atoms": 0.256, "formation_energy_eV_per_atom": -0.105, "structure_is_by_analogy": true}], "energy_above_that_mixture_meV_per_atom": 11}, "structure": {"cell": {"a": 5.051, "c": 23.95}, "sites": [["Y", "3a", 0, 0, 0], ["Sc", "6c", 0, 0, 0.1439], ["Fe", "3b", 0, 0, 0.5], ["Fe", "6c", 0, 0, 0.3329], ["Fe", "18h", 0.1666, 0.8334, 0.2501]], "relaxed_in": "r²SCAN", "before_relaxation": {"source": "a calculated one from the Alexandria database", "space_group": "R-3m", "cell": {"a": 4.972, "c": 23.719}, "sites": [["Y", "3a", 0, 0, 0], ["Sc", "6c", 0, 0, 0.1433], ["Fe", "3b", 0, 0, 0.5], ["Fe", "6c", 0, 0, 0.3329], ["Fe", "18h", 0.1655, 0.8345, 0.2489]]}}, "notes_on_the_results": {"notes": ["The formation energy is relative to hcp Y (ferromagnetic in r²SCAN, unlike the real metal; the moments lower that metal by about 40 meV per Y atom), hcp Sc (ferromagnetic in r²SCAN, unlike the real metal; the moments lower that metal by about 40 meV per Sc atom) and ferromagnetic bcc Fe.", "The relaxed crystal is itself among the listed phases, one from Alexandria."]}, "run_times": {"relaxation_and_ground_state": ["The learned potential PET-OMat, first guess at the structure, which DFT may not use (12 atoms): 9 s on 4 vCPUs (AMD EPYC).", "r²SCAN single point, 2 runs (12 atoms, spin-polarised): 28 s (64 k-points) and 33 s (256 k-points, light settings) on 4 vCPUs (AMD EPYC).", "r²SCAN relaxation, 4 runs (spin-polarised, 6 steps): from 22 s (12 atoms, 256 k-points) to 51 s (24 atoms, 128 k-points) on 16 vCPUs (AMD EPYC), summing to 2.4 min.", "r²SCAN single point, 8 runs (12 atoms, 256 k-points, light settings): from 12 s to 36 s (spin-polarised) on 4 vCPUs (AMD EPYC), summing to 3.1 min.", "r²SCAN single point, 9 runs (spin-polarised): from 15 s (12 atoms, 256 k-points, light settings) to 36 s (24 atoms, 256 k-points) on 16 vCPUs (AMD EPYC), summing to 3.6 min.", "r²SCAN single point with band energies (12 atoms, 500 k-points, bands at 150 k-points, spin-polarised): 29 s on 16 vCPUs (AMD EPYC).", "Together these used 2.0 vCPU-hours."]}}